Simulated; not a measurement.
{"formula": "BiAlO4", "space_group": "Cmmm", "property": "Bader charges", "method": {"name": "r²SCAN, with Bader's analysis of the density", "program": "our DFT code", "known_error": "In our tests on over 100 crystals, our DFT code's and VASP's mean charges of an element differed by 0.01 e in the median, and by about 0.3 e at most, in perchlorates, where our DFT code's match a calculation with all the electrons."}, "notes": ["Sites are numbered by element in the order of the structure's list, and are given only where an element's atoms differ by 0.05 e or more.", "A Bader charge is not an oxidation state: in a salt it's usually smaller, and in an alloy it also counts how the atoms share the space.", "Our own script averages the atoms' charges, and gives any maximum of the density on a bond between two like atoms of a non-metal or metalloid to those atoms.", "The values leave out spin–orbit coupling."], "caution": "The crystal's structure or ground state is in some doubt; see the notes after the results.", "values": {"mean_charges_e": {"Bi": 2.67, "Al": 2.6, "O": -1.32}, "charges_of_unlike_sites_e": {"O1": -1.37, "O2": -1.26}, "mean_basin_volumes_Å3": {"Bi": 12.0, "Al": 3.4, "O": 12.9}}, "structure": {"cell": {"a": 6.465, "b": 6.555, "c": 3.16}, "sites": [["Bi", "2a", 0, 0, 0], ["Al", "2c", 0.5, 0, 0.5], ["O", "4g", 0.3194, 0, 0], ["O", "4j", 0, 0.2118, 0.5]], "relaxed_in": "r²SCAN", "starting_structure": "a calculated one from the Alexandria database"}, "ground_state": {"method": "r²SCAN", "program": "our DFT code", "energy_above_hull_meV_per_atom": 104, "magnetic_order": "none"}, "notes_on_the_results": {"notes": ["The remaining notes are on the crystal's structure and ground state.", "In r²SCAN, a gap as narrow as this crystal's is often half the real one, or less."]}, "run_times": {"this_property": ["Our DFT code, r²SCAN single point with Bader charges (6 atoms, 512 k-points): 8 s on 4 vCPUs (AMD EPYC)."]}}